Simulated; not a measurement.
{"formula": "CrNi14Ge", "space_group": "P4/mmm", "property": "orbital make-up of the electronic states", "method": {"name": "r²SCAN, with Löwdin's projections of the states", "program": "our DFT code", "known_error": "In our tests on 61 crystals, our DFT code and VASP agreed within 0.05 eV on a centre and 1 point on a share nine times in ten, but another choice of orbitals often changes a share by 10 to 60% of itself, and typically moves a centre by 0.1 eV, or by 0.3 for an early metal's d and 0.7 for a metal's p."}, "notes": ["Our DFT code projects the states on free atoms' orbitals, made orthogonal by Löwdin's method, and our own script averages over energy, so counts and shares are approximate.", "A shell's centre is the mean energy of the middle 80% of its filled states, over all its element's atoms, and its marks are the means around their 10% and 90% points. Its count includes its share of the bonds, so a formally empty shell has one too.", "Energies are from the Fermi level, and states are counted down to −12 eV, or −17 for Cr 3d, Ge 4s and Ge 4p. A shell may have gaps between its marks, so its centre is a mean and needn't be a level. Weight in a distant band can pull a mark far out, and the centre too.", "Densities of states are of both spins, and are converged to about 5%, except beside narrow peaks and in dips. Those at the Fermi level are averaged over about 0.1 eV, so beside a steep edge they take in its tail.", "The rest of the states lies in shells that aren't named, such as most elements' outer s, or in no orbital, as between the atoms. Most metals' empty p shells aren't projected on, so their neighbours' counts and shares take in part of that weight.", "The remaining notes are on the crystal's structure and ground state.", "r²SCAN puts the magnetic metals Cr, Fe and Co too low in energy beside many of their compounds, so one that has been made can seem unstable, most of all where that element is among its competing phases.", "r²SCAN can give a metal moments that are too large, or that the real one lacks, and can choose the wrong order."], "structure": {"cell": {"a": 4.964, "c": 7.023}, "sites": [["Cr", "1a", 0, 0, 0], ["Ni", "1b", 0, 0, 0.5], ["Ni", "1d", 0.5, 0.5, 0.5], ["Ni", "2e", 0, 0.5, 0.5], ["Ni", "2f", 0, 0.5, 0], ["Ni", "8r", 0.2498, 0.2498, 0.2547], ["Ge", "1c", 0.5, 0.5, 0]], "relaxed_in": "r²SCAN", "starting_structure": "a calculated one from the Alexandria database"}, "values": {"filled_shells": {"Cr 3d": {"electrons_per_atom": 5.0, "centre_eV": -2.6, "lower_mark_eV": -4.8, "upper_mark_eV": -0.5}, "Ni 3d": {"electrons_per_atom": 8.8, "centre_eV": -2.31, "lower_mark_eV": -4.3, "upper_mark_eV": -0.7}, "Ge 4s": {"electrons_per_atom": 1.5, "centre_eV": -10.16, "lower_mark_eV": -11.4, "upper_mark_eV": -4.1}, "Ge 4p": {"electrons_per_atom": 3.2, "centre_eV": -5.09, "lower_mark_eV": -7.3, "upper_mark_eV": -1.9}}, "states_at_the_fermi_level_per_eV_per_atom": 1.06, "mean_states_per_eV_per_atom_in_ranges_from_the_fermi_level": {"−1.5 to 0 eV": 1.65, "−0.3 to 0 eV": 0.97, "0 to 0.3 eV": 1.12, "0 to 1.5 eV": 0.64}, "shares_at_the_fermi_level_percent": {"Ni 3d": 87, "Cr 3d": 6, "Ge 4p": 2, "the rest": 6}, "states_at_the_fermi_level_per_eV_per_atom_of_its_element": {"Cr 3d": 0.96, "Ni 3d": 1.05, "Ge 4s": 0.037, "Ge 4p": 0.3}}, "ground_state": {"method": "r²SCAN", "program": "our DFT code", "energy_above_hull_meV_per_atom": 31, "magnetic_order": "ferrimagnetic"}, "notes_on_the_results": {"notes": ["Within 1.5 eV of the Fermi level the density of states, per eV and atom and averaged over about 0.1 eV, is highest (2.52) at −1.15 eV. Within 1.5 eV of the Fermi level it is lowest (0.36) at +1.05 eV."]}, "run_times": {"this_property": ["Our DFT code, r²SCAN single point with density of states (16 atoms, 245 k-points, 1,690-point k-mesh for the density of states, spin-polarised): 50 s on 16 vCPUs (AMD EPYC)."]}}